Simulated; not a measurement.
{"formula": "Ba2ZnS2F2", "space_group": "P-4m2", "property": "relaxed structure and formation energy", "method": {"name": "r²SCAN", "program": "dft", "known_error": "On compounds other than oxides and halides in our tests, it missed measured formation enthalpies by 0.06 eV per atom and volumes by 1.6% on average. Its competing phases and elements may have used any of our builds. Put on one zero, their energies agreed within 0.13 meV per atom in nine of ten, but about one magnetic run in fifty ended in another state."}, "notes": ["A learned potential took the relaxation's first steps, and DFT finished it. No distortion of lower symmetry was looked for, except any that an order of spins or orbitals brings, so the crystal may be unstable against one.", "The hull is built from a list of measured and predicted phases of these elements, in the same method. Most of those were relaxed by a learned potential and then loosely by DFT, which in a few left the potential's cell as it was.", "A label such as F1 counts that element's sites, in the structure's order.", "The formation energy is relative to bcc Ba, hcp Zn, orthorhombic S₈ and F₂ molecules.", "Our list of phases has no other structure of this formula, so none was compared.", "The gap in r²SCAN is typically 20 to 30% too narrow, by our tests."], "values": {"formation_energy_eV_per_atom": -2.721, "energy_above_hull_meV_per_atom": 52, "cohesive_energy_eV_per_atom": 4.61, "band_gap_eV": 2.67, "gap_is_direct": true, "least_direct_gap_eV": 2.67, "density_g_per_cm3": 4.84, "volume_Å3_per_atom": 21.65, "magnetic_order": "none", "dimensions_of_bonding": 3, "is_polar": false, "nearest_neighbours_Å": {"Zn–S": 2.43, "Ba–F": 2.61}, "neighbours": {"Ba": "4 F at 2.61 Å and 4 S at 3.31 Å [BaF₄S₄ square antiprism]", "Zn": "4 S at 2.43 Å [ZnS₄ tetrahedron, angles 107 to 115°]", "S": "2 Zn at 2.43 Å (115° apart) and 4 Ba at 3.31 Å", "F1": "4 Ba at 2.61 Å", "F2": "4 Ba at 2.61 Å"}, "shortest_distances_of_other_pairs_Å": {"Ba–Zn": 3.54}, "lowest_mixture_of_other_formulas": [{"formula": "BaF2", "space_group": "Fm-3m", "share_of_atoms": 0.429, "formation_energy_eV_per_atom": -4.183, "structure_is_from": "the Materials Project"}, {"formula": "Ba2ZnS3", "space_group": "Pnma", "share_of_atoms": 0.429, "formation_energy_eV_per_atom": -1.961, "structure_is_from": "OQMD"}, {"formula": "ZnS", "space_group": "F-43m", "share_of_atoms": 0.143, "formation_energy_eV_per_atom": -0.982, "structure_is_from": "the Materials Project"}], "energy_above_that_mixture_meV_per_atom": 52}, "structure": {"cell": {"a": 4.097, "c": 9.028}, "sites": [["Ba", "2g", 0, 0.5, 0.3204], ["Zn", "1a", 0, 0, 0], ["S", "2g", 0, 0.5, 0.8559], ["F", "1c", 0.5, 0.5, 0.5], ["F", "1d", 0, 0, 0.5]], "relaxed_in": "r²SCAN", "before_relaxation": {"source": "a calculated one from the Open Quantum Materials Database", "space_group": "P-4m2", "cell": {"a": 4.096, "c": 9.015}, "sites": [["Ba", "2g", 0, 0.5, 0.3183], ["Zn", "1a", 0, 0, 0], ["S", "2g", 0, 0.5, 0.8552], ["F", "1c", 0.5, 0.5, 0.5], ["F", "1d", 0, 0, 0.5]]}}, "notes_on_the_results": {"notes": ["Through its 4 S and 4 F, Ba shares faces with 4 Ba, edges with 4 Ba and 2 Zn, and corners with 4 Ba and 4 Zn. Through its 4 S, Zn shares edges with 4 Ba, and corners with 8 Ba and 4 Zn (Zn–S–Zn 115°).", "No moments survive from a start with parallel spins.", "The band gap is direct, at Γ."]}, "run_times": {"relaxation_and_ground_state": ["The learned potential PET-MAD, first guess at the structure, which DFT may not use (7 atoms): 9 s on 4 vCPUs (AMD EPYC).", "r²SCAN single point, 2 runs (7 atoms): 12 s (64 k-points, spin-polarised) and 14 s (256 k-points) on 4 vCPUs (AMD EPYC).", "r²SCAN relaxation (7 atoms, 64 k-points, 5 steps): 11 s on 4 vCPUs (AMD EPYC).", "r²SCAN single point with band energies, 2 runs (7 atoms, 64 k-points): 9 s (bands at 3 k-points) and 17 s (bands at 63 k-points) on 4 vCPUs (AMD EPYC).", "Together these used 4.8 vCPU-minutes."]}}